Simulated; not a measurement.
{"formula": "KPbCuCl6", "space_group": "C2", "property": "effective masses", "method": {"name": "r²SCAN+rVV10 without spin–orbit coupling or phonons, as the bare bands' conductivity masses, averaged over each edge's carriers at 300 K", "program": "The DFT code and BoltzTraP2 26.3.1"}, "notes": ["A carrier's mass is the harmonic mean over directions.", "The distance to the next band is the least at one k-point, among the states within 0.1 eV of the edge.", "The moments are held in their order, which a real crystal may have lost at 300 K. Another order, even of nearly the same energy, can halve or double a heavy mass.", "The remaining notes are on the crystal's structure and ground state.", "r²SCAN binds monovalent Cu in halides too weakly against divalent Cu and the metal, by 0.3 to 0.5 eV for each Cu atom in our tests against measurement. So it makes the real CuCl, CuBr and CuI unstable, and halides with less Cu too stable.", "Without a U, the gap in r²SCAN+rVV10 of a compound with moments on an open d shell can be several times too narrow.", "r²SCAN+rVV10 can choose the wrong magnetic order, or give one to a crystal that really has none."], "caution": "Some of these results are doubtful; see the notes after them.", "values": {"electron_mass_mₑ": 13, "electron_masses_by_direction_mₑ": {"along b": 9.2, "at 11° from [101]": 12, "at 7° from [10−1]": 27}, "electron_density_of_states_mass_mₑ": 5.7, "effective_density_of_conduction_states_at_300_K_per_cm3": 3.4e+20, "distance_to_the_next_conduction_band_of_its_spin_eV": 0.33, "hole_mass_mₑ": 16, "hole_masses_by_direction_mₑ": {"along b": 8.8, "at 18° from [101]": 20, "at 21° from [10−1]": 47}, "hole_density_of_states_mass_mₑ": 12, "effective_density_of_valence_states_at_300_K_per_cm3": 1.1e+21, "distance_to_the_next_valence_band_of_its_spin_eV": 0.46}, "structure": {"cell": {"a": 7.081, "b": 10.943, "c": 6.639, "beta": 96.18}, "sites": [["K", "2a", 0, 0, 0], ["Pb", "2b", 0, 0.3398, 0.5], ["Cu", "2b", 0, 0.6897, 0.5], ["Cl", "4c", 0.1271, 0.5434, 0.7207], ["Cl", "4c", 0.1715, 0.8356, 0.6891], ["Cl", "4c", 0.2, 0.2022, 0.7656]], "relaxed_in": "r²SCAN+rVV10", "starting_structure": "a calculated one from the Alexandria database"}, "ground_state": {"method": "r²SCAN+rVV10", "program": "dft", "energy_above_hull_meV_per_atom": 94, "magnetic_order": "antiferromagnetic"}, "notes_on_the_results": {"notes": ["The gap of these bands, 0.35 eV, is well under HSE06's, 0.87, but HSE06 can overstate the gaps of such compounds, so either may be the nearer.", "The magnetic cell is twice as large as the crystal's primitive cell. That folds the bands, so the next band can be the same one, brought from another wavevector."], "on_the_method": {"known_error": "We have no test on magnets or on bands as narrow as its electrons' and holes', whose masses depend strongly on the functional, and whose real carriers often hop as small polarons."}}, "run_times": {"this_property": ["r²SCAN+rVV10 single point with band energies, 5 runs (18 atoms, 180 k-points, spin-polarised): from 98 s (bands at 1 k-point) to 6.3 min (bands at 205 k-points) on 16 vCPUs, summing to 18 min.", "BoltzTraP2, band interpolation and Boltzmann transport (18 atoms, 6 bands, 204 irreducible k-points): 3 s on 4 vCPUs (AMD EPYC).", "Together these used 4.9 vCPU-hours."]}}